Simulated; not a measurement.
{"formula": "KLiCoCl4", "space_group": "P2_1/m", "property": "orbital make-up of the electronic states", "method": {"name": "r²SCAN+U+rVV10 (U = 2.3 eV on Co), with Löwdin's projections of the states", "program": "our DFT code", "known_error": "In our tests on eleven compounds of Cr to Ni, VASP's U, which acts on other orbitals than our DFT code's, gave the d states 1 to 9 points more of the valence edge, in one made the lowest empty state another band's, and moved the d states' centre up by up to 0.4 eV and the anion's p down by up to 0.6 in the five where those were compared, while another choice of orbitals often changes a share by 10 to 60% of itself."}, "notes": ["Our DFT code projects the states on free atoms' orbitals, made orthogonal by Löwdin's method, and our own script averages over energy, so counts and shares are approximate.", "A shell's centre is the mean energy of the middle 80% of its filled states, over all its element's atoms, and its marks are the means around their 10% and 90% points. Its count includes its share of the bonds, so a formally empty shell has one too.", "Energies are from the valence-band top, and states are counted down to −12 eV, or −17 for K 3p and Cl 3p. A shell may have gaps between its marks, so its centre is a mean and needn't be a level. Weight in a distant band can pull a mark far out, and the centre too.", "The U lowers the filled states of the shell that it acts on and raises the empty ones, so these figures depend on its size.", "The shares of the highest filled and the lowest empty state are means over any states that are degenerate with them. Those within 0.3 eV can differ, since a flatter band nearby can outweigh that state.", "The rest of the states lies in shells that aren't named, such as most elements' outer s, or in no orbital, as between the atoms. Most metals' empty p shells aren't projected on, so their neighbours' counts and shares take in part of that weight.", "The remaining notes are on the crystal's structure and ground state.", "In our tests on five chlorides and bromides, the gap in r²SCAN with a U was up to 1.5 eV too narrow.", "r²SCAN+U+rVV10 can choose the wrong magnetic order, or give one to a crystal that really has none."], "caution": "The crystal's structure or ground state is in some doubt; see the notes after the results.", "values": {"filled_shells": {"K 3p": {"electrons_per_atom": 6.0, "centre_eV": -11.84, "lower_mark_eV": -11.9, "upper_mark_eV": -11.8}, "Co 3d": {"electrons_per_atom": 7.2, "centre_eV": -2.8, "lower_mark_eV": -4.5, "upper_mark_eV": -0.3}, "Cl 3p": {"electrons_per_atom": 5.7, "centre_eV": -1.75, "lower_mark_eV": -3.3, "upper_mark_eV": -0.6}}, "shares_within_0.3_eV_of_the_valence_band_top_percent": {"Cl 3p": 59, "Co 3d": 40, "the rest": 1}, "shares_within_0.3_eV_of_the_conduction_band_bottom_percent": {"Co 3d": 85, "Cl 3p": 10, "the rest": 5}, "shares_of_the_highest_filled_state_percent": {"Cl 3p": 81, "Co 3d": 18}, "shares_of_the_lowest_empty_state_percent": {"Co 3d": 86, "Cl 3p": 9, "the rest": 5}}, "structure": {"cell": {"a": 6.138, "b": 6.948, "c": 8.204, "beta": 104.01}, "sites": [["K", "2e", 0.227, 0.25, 0.0744], ["Li", "2e", 0.288, 0.25, 0.6428], ["Co", "2e", 0.7959, 0.25, 0.6672], ["Cl", "2e", 0.5032, 0.25, 0.4392], ["Cl", "2e", 0.6157, 0.25, 0.883], ["Cl", "4f", 0.0508, 0.0057, 0.7227]], "relaxed_in": "r²SCAN+U+rVV10 (U = 2.3 eV on Co)", "starting_structure": "a calculated one from the Alexandria database"}, "ground_state": {"method": "r²SCAN+U+rVV10", "program": "our DFT code", "energy_above_hull_meV_per_atom": 67, "magnetic_order": "antiferromagnetic"}, "notes_on_the_results": {"notes": ["The highest energy at which K 3p holds most of the states is −11.74 eV, and the next band begins 7.10 eV above that.", "The remaining notes are on the crystal's structure and ground state.", "The electrons with a U may settle in several states, and this is the lowest that a search found in this cell."]}, "run_times": {"this_property": ["Our DFT code, r²SCAN+U+rVV10 single point with density of states (14 atoms, 80 k-points, 560-point k-mesh for the density of states, spin-polarised): 2.8 min on 16 vCPUs (Intel Xeon)."]}}